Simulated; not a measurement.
{"formula": "MnFeN2", "space_group": "I-42d", "property": "magnetic ground state among collinear orders", "method": {"name": "r²SCAN", "program": "dft", "known_error": "On metals of V to Ni other than oxides and halides in our tests, it told rightly whether a magnet has a net moment or is an antiferromagnet in 82 of 96, made strong magnets' net moments 14% too large on average, and gave moments to 13 of 22 that have no magnetic order. Its competing phases and elements may have used any of our builds. Put on one zero, their energies agreed within 0.13 meV per atom in nine of ten, but about one magnetic run in fifty ended in another state."}, "notes": ["The moments are spins alone, and a site's is that within a sphere whose radius is about 0.4 of its atom's shortest bond.", "r²SCAN can give a metal moments that are too large, or that the real one lacks, and can choose the wrong order."], "caution": "Some of these results are doubtful; see the notes after them.", "values": {"magnetic_order": "ferrimagnetic", "kind_of_order_is_decided_in_this_method": true, "net_moment_μB_per_formula_unit": 1.0, "magnetisation_T": 0.27, "site_moments_μB": {"Mn": -2.5, "Fe": 3.21, "N": 0.19}, "spin_polarisation_at_fermi_level_percent": -100, "whole_band_gap_of_the_insulating_spin_eV": 0.58, "list_of_orders": [{"order": "the ground state's order (spins opposed in none of the Mn–Mn pairs at 3.12 Å, none of the Fe–Fe pairs at 3.12 Å, all of the Fe–Mn pairs at 3.13 Å and all at 4.39 Å)", "energy_meV_per_magnetic_atom": 0}, {"order": "spins opposed in half of the Mn–Mn pairs at 3.12 Å, half of the Fe–Fe pairs at 3.12 Å, 3/4 of the Fe–Mn pairs at 3.13 Å and none at 4.39 Å", "energy_meV_per_magnetic_atom": 75}, {"order": "spins opposed in 1/4 of the Mn–Mn pairs at 3.12 Å, 3/4 of the Fe–Fe pairs at 3.12 Å, 5/8 of the Fe–Mn pairs at 3.13 Å and half at 4.39 Å", "energy_meV_per_magnetic_atom": 102}, {"order": "spins opposed in all of the Mn–Mn pairs at 3.12 Å, all of the Fe–Fe pairs at 3.12 Å, half of the Fe–Mn pairs at 3.13 Å and none at 4.39 Å", "energy_meV_per_magnetic_atom": 151}]}, "structure": {"cell": {"a": 4.429, "c": 8.789}, "sites": [["Mn", "4a", 0, 0, 0], ["Fe", "4b", 0, 0, 0.5], ["N", "8d", 0.2349, 0.25, 0.125]], "relaxed_in": "r²SCAN", "starting_structure": "a calculated one from the Alexandria database"}, "ground_state": {"method": "r²SCAN", "program": "dft", "energy_above_hull_meV_per_atom": 43}, "notes_on_the_results": {"notes": ["By their coarse meshes of k-points, the list's energies can be several meV off.", "The polarisation is averaged over about 0.1 eV, and is negative since it favours the minority spin.", "Spins are opposed in all of the Fe–Mn pairs at 3.13 Å and in all at 4.39 Å.", "This is the lowest state found from 20 collinear starts. The list's distances and energies, per Mn or Fe atom, are from rougher runs with fewer k-points, on the structure relaxed from parallel spins. Some spins of a parallel start turned over by themselves, so there is no relaxed parallel state to compare with. The list leaves out further states, from +151 up.", "It is a half-metal, with its gap in the majority spin."]}}